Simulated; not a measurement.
{"material": "amorphous SiO₂/largely crystalline HfO₂ with an oxide layer of 75% Ga and 25% Al", "family": "dipole layers between amorphous silica and largely crystalline hafnia", "design": {"dopant": "Al", "codopant": "Ga", "share": 75}, "added_cations_1e14_per_cm2": {"Al": 1.81, "Ga": 5.44}, "method": "Learned potentials made this structure. NEP89 quenched the two films, and PET-MAD relaxed them, and then, with every mass set to 25 u, melted the middle of the stack at 5000 K, held it at 3200 K for 4.5 ps, cooled it to 1400 K in 9 ps and then to 100 K, and relaxed it. r²SCAN at 500 eV (PAW, Γ point, dipole correction) then relaxed it for up to 12 steps, towards 0.12 eV/Å. Atoms tagged 0 stayed where the potentials put them, and those tagged 2 moved as one body. The undoped stacks' and crystalline oxides' values were calculated beforehand in the DFT code, with the same PAW files. A threshold shift is the vacuum step of a blank, which is the same stack with a layer of HfO₂, less this stack's.", "check_against_measurements": "This method missed its check: for six elements, differences between mean shifts were 0.32 V off, where 0.25 was allowed and predicting no change gives 0.44. That supports a large change's direction, and not its size. The other quantities are unchecked. Measured with Al alone, in other stacks: +40 mV for each 10¹⁴/cm² (Suarez-Segovia et al., IEEE Electron Device Letters), and +0.12 V for 0.56 nm of its oxide (Zheng et al., IEEE Transactions on Electron Devices, 2022). No measured shift was compared for Ga.", "limits": "There is no silicon channel, gate metal or fixed charge, and the layer was put at the interface by hand. The potentials have no explicit long-range electrostatics. PET-MAD's energies favour large dipoles more than r²SCAN's do, so it probably exaggerates differences between layers. The slab's free faces can set its gap. The melt's height is fixed by an assumed volume for each oxide, which the added thickness mostly repeats.", "note": "This is one small glass. Its step scatters from glass to glass by 0.6 to 1.2 V, depending on the layer, so only the mean of many is a prediction. A state's shares are as the DFT code divides it among the atoms, and another division would give other shares.", "zero_of_the_shifts": "The blank only adds HfO₂ to HfO₂, which should shift nothing, yet its vacuum step lies 0.26 ± 0.05 V from that of the stack with no layer, for an unknown cause. So the zero of these shifts is unsure by about that much, and those from the blank were mostly more negative than the measured ones.", "threshold_shift_of_all_cells_V": {"mean": 0.098, "standard_error": 0.073, "cells": 128, "mean_from_the_stack_with_no_layer": 0.363}, "r2SCAN": {"vacuum_step_hafnia_less_silica_eV": -1.445, "slab_gap_eV": 4.164, "highest_filled_state_shares": {"O": 0.94, "Si": 0.0, "Hf": 0.04, "Ga": 0.01, "Al": 0.0}, "lowest_empty_state_shares": {"O": 0.57, "Si": 0.05, "Hf": 0.12, "Ga": 0.25, "Al": 0.01}, "threshold_shift_V": -0.332, "largest_force_left_eV_per_angstrom": 0.101, "dopants": {"Al": {"effective_coordination_number": 3.74, "oxygen_bond_angstrom": 1.746, "share_of_its_oxygens_on_Si": 0.75, "share_of_its_oxygens_on_Hf": 0.25}, "Ga": {"effective_coordination_number": 4.25, "oxygen_bond_angstrom": 1.894, "share_of_its_oxygens_on_Si": 0.45, "share_of_its_oxygens_on_Hf": 0.73}}, "Si_O_Si_bridges": 38, "oxygens_on_one_Si": 20, "O_O_bonds": 0}, "structure_from_the_learned_potentials": {"cell_angstrom": [10.5, 10.5, 29.0], "elements": "O O Si O Si Si Si O O O O Si O O O O O O O Si O Si O Si O Si Si O O Si O Si O O O O O Si O O Si O Si Si O O Si O O O O Si Si O O O Si O Si O O O O O O O O Si O Si Si O O O O O Hf O O Hf Hf Hf O O Hf O O O O O Hf O O Hf Hf Hf Hf O O O O O Hf O Hf O O O Hf O O O O O O O Hf Hf Hf Hf Hf O Hf Hf O O O O O O Hf O O Hf O O O Hf O O Hf O O O O Ga Ga O Ga Ga O Al O O O O Ga O O Al O O Ga O", "tags": "10101110010010010110101010010010010000111011101000000100111001110110001011212111111121122221121212111121122121122222111111212111111121111221111111111111111111111111", "positions_angstrom": [[3.463, 1.33, 10.065], [4.858, 1.587, 7.679], [3.607, 7.872, 10.043], [4.294, 5.002, 6.758], [0.112, 4.5, 12.242], [2.766, 3.767, 13.144], [9.734, 1.252, 16.304], [9.667, 4.363, 6.162], [8.791, 8.791, 8.305], [1.474, 3.591, 12.133], [9.619, 6.216, 7.825], [8.195, 3.984, 6.783], [2.929, 9.307, 10.142], [8.882, 0.385, 5.211], [7.023, 5.058, 6.427], [9.722, 4.899, 10.839], [2.601, 3.229, 5.946], [1.118, 0.567, 11.074], [7.514, 3.552, 10.798], [2.325, 1.642, 6.047], [9.322, 1.088, 12.388], [7.65, 1.052, 6.057], [0.727, 5.998, 12.461], [9.894, 7.629, 8.562], [4.154, 3.017, 12.957], [5.708, 5.776, 7.015], [1.197, 8.036, 6.286], [6.364, 5.407, 13.744], [0.794, 8.129, 7.883], [0.125, 5.529, 6.732], [5.132, 7.646, 10.647], [8.999, 10.402, 8.311], [2.305, 1.253, 7.65], [10.139, 2.079, 17.653], [0.942, 1.291, 5.304], [7.701, 0.554, 7.609], [5.988, 5.991, 8.602], [3.509, 1.893, 8.557], [8.507, 6.176, 15.101], [5.509, 5.241, 11.256], [1.943, 4.074, 16.072], [0.524, 9.231, 5.434], [2.16, 6.683, 12.326], [2.714, 0.19, 10.982], [9.523, 4.187, 13.378], [8.339, 3.732, 8.38], [9.19, 7.507, 14.357], [3.242, 3.494, 8.566], [4.696, 9.592, 7.123], [5.389, 7.23, 6.353], [7.774, 2.646, 6.004], [4.857, 0.524, 6.422], [4.173, 8.086, 7.03], [7.6, 6.609, 10.574], [3.883, 7.493, 8.524], [3.593, 0.827, 5.438], [8.843, 3.662, 9.949], [3.452, 10.458, 12.392], [6.098, 6.376, 10.161], [1.544, 5.079, 7.392], [6.196, 0.616, 5.523], [9.993, 2.557, 10.249], [4.1, 0.512, 14.882], [10.213, 7.526, 10.111], [0.556, 6.672, 5.665], [9.225, 0.21, 9.874], [7.504, 8.174, 17.028], [10.387, 0.167, 5.791], [2.803, 8.039, 6.17], [2.924, 4.26, 7.161], [10.067, 1.066, 10.963], [10.269, 0.291, 7.401], [4.999, 2.811, 20.602], [8.402, 1.025, 21.038], [6.056, 4.555, 21.965], [4.996, 9.818, 20.53], [1.781, 6.301, 22.942], [4.957, 6.27, 20.504], [5.608, 6.021, 16.602], [1.084, 6.189, 19.457], [6.537, 7.138, 15.256], [5.288, 1.905, 14.291], [3.163, 5.446, 12.991], [8.391, 8.015, 20.958], [9.466, 1.053, 22.72], [4.995, 4.041, 18.206], [2.346, 2.895, 17.194], [6.054, 1.055, 21.973], [8.252, 2.802, 23.067], [3.111, 8.053, 22.904], [6.944, 6.307, 21.347], [2.783, 4.793, 19.223], [5.506, 8.963, 15.777], [1.781, 9.799, 22.946], [4.121, 8.042, 21.072], [6.945, 2.804, 21.348], [8.708, 4.677, 18.874], [8.25, 6.297, 23.062], [7.368, 6.205, 19.299], [2.404, 8.013, 13.116], [0.395, 4.505, 16.205], [0.257, 1.084, 19.787], [9.468, 4.553, 22.707], [0.273, 0.107, 15.876], [1.436, 2.671, 19.094], [3.107, 1.051, 22.893], [0.03, 2.795, 22.004], [5.12, 7.674, 13.713], [6.945, 9.805, 21.35], [8.431, 4.589, 20.966], [9.743, 6.422, 18.481], [8.25, 9.799, 23.073], [0.029, 6.3, 22.007], [0.028, 9.799, 22.015], [6.054, 8.055, 21.974], [0.741, 4.548, 23.78], [3.987, 4.534, 21.056], [4.057, 1.068, 21.051], [1.066, 9.725, 19.645], [3.85, 5.985, 17.896], [0.956, 8.832, 16.572], [0.681, 7.957, 20.257], [9.466, 8.053, 22.716], [8.437, 7.997, 18.736], [3.109, 4.555, 22.892], [7.602, 9.864, 19.358], [7.744, 2.746, 19.307], [2.582, 9.815, 21.046], [2.211, 9.786, 18.035], [8.056, 4.245, 16.893], [3.783, 9.236, 14.012], [3.161, 1.551, 19.207], [0.741, 1.053, 23.789], [4.148, 9.495, 17.301], [4.336, 7.938, 18.559], [0.168, 4.248, 19.404], [1.922, 6.994, 17.884], [1.78, 2.8, 22.94], [0.74, 8.047, 23.787], [10.083, 9.231, 18.207], [8.764, 1.036, 18.992], [2.546, 6.374, 21.095], [5.042, 0.697, 17.621], [2.406, 2.921, 21.056], [0.049, 7.829, 15.133], [4.235, 2.346, 17.754], [4.944, 6.116, 12.803], [8.337, 0.538, 16.918], [6.212, 4.257, 16.821], [6.892, 4.251, 12.336], [2.826, 8.83, 15.764], [9.192, 6.742, 11.201], [9.14, 7.324, 12.789], [3.028, 5.242, 16.258], [6.982, 2.732, 13.315], [2.166, 3.444, 14.593], [7.254, 9.846, 15.894], [7.007, 0.63, 14.51], [5.3, 2.945, 15.925], [8.3, 1.615, 13.683], [2.683, 6.762, 10.797], [9.268, 2.249, 15.09], [9.302, 4.393, 15.316], [7.974, 8.595, 14.608]]}, "structure_after_r2SCAN": {"cell_angstrom": [10.5, 10.5, 29.0], "elements": "O O Si O Si Si Si O O O O Si O O O O O O O Si O Si O Si O Si Si O O Si O Si O O O O O Si O O Si O Si Si O O Si O O O O Si Si O O O Si O Si O O O O O O O O Si O Si Si O O O O O Hf O O Hf Hf Hf O O Hf O O O O O Hf O O Hf Hf Hf Hf O O O O O Hf O Hf O O O Hf O O O O O O O Hf Hf Hf Hf Hf O Hf Hf O O O O O O Hf O O Hf O O O Hf O O Hf O O O O Ga Ga O Ga Ga O Al O O O O Ga O O Al O O Ga O", "tags": "10101110010010010110101010010010010000111011101000000100111001110110001011212111111121122221121212111121122121122222111111212111111121111221111111111111111111111111", "positions_angstrom": [[3.435, 1.324, 10.057], [4.858, 1.587, 7.679], [3.508, 7.868, 10.026], [4.294, 5.002, 6.758], [-0.079, 4.519, 12.174], [2.538, 3.766, 13.034], [9.437, 1.281, 16.158], [9.667, 4.363, 6.162], [8.791, 8.791, 8.305], [1.261, 3.6, 12.019], [9.619, 6.216, 7.825], [8.195, 3.984, 6.783], [2.852, 9.312, 10.158], [8.882, 0.385, 5.211], [7.023, 5.058, 6.427], [9.585, 4.93, 10.761], [2.601, 3.229, 5.946], [1.078, 0.607, 11.123], [7.414, 3.518, 10.752], [2.325, 1.642, 6.047], [9.18, 1.07, 12.364], [7.65, 1.052, 6.057], [0.557, 6.003, 12.418], [9.894, 7.629, 8.562], [3.887, 2.965, 12.835], [5.708, 5.776, 7.015], [1.197, 8.036, 6.286], [6.162, 5.334, 13.689], [0.794, 8.129, 7.883], [0.125, 5.529, 6.732], [5.002, 7.605, 10.684], [8.999, 10.402, 8.311], [2.305, 1.253, 7.65], [9.816, 2.129, 17.5], [0.942, 1.291, 5.304], [7.701, 0.554, 7.609], [5.988, 5.991, 8.602], [3.509, 1.893, 8.557], [8.267, 6.199, 14.979], [5.383, 5.194, 11.184], [1.628, 4.128, 15.923], [0.524, 9.231, 5.434], [1.989, 6.683, 12.236], [2.668, 0.212, 10.983], [9.276, 4.222, 13.254], [8.339, 3.732, 8.38], [8.957, 7.536, 14.266], [3.242, 3.494, 8.566], [4.696, 9.592, 7.123], [5.389, 7.23, 6.353], [7.774, 2.646, 6.004], [4.857, 0.524, 6.422], [4.173, 8.086, 7.03], [7.479, 6.642, 10.59], [3.883, 7.493, 8.524], [3.593, 0.827, 5.438], [8.76, 3.653, 9.947], [3.45, 10.499, 12.382], [5.995, 6.372, 10.158], [1.544, 5.079, 7.392], [6.196, 0.616, 5.523], [9.914, 2.565, 10.282], [3.82, 0.468, 14.956], [10.176, 7.522, 10.113], [0.556, 6.672, 5.665], [9.224, 0.206, 9.867], [7.215, 8.197, 16.899], [10.387, 0.167, 5.791], [2.803, 8.039, 6.17], [2.924, 4.26, 7.161], [10.009, 1.074, 10.985], [10.269, 0.291, 7.401], [4.619, 2.877, 20.43], [8.011, 1.113, 20.863], [5.675, 4.623, 21.783], [4.632, 9.882, 20.345], [1.4, 6.37, 22.76], [4.582, 6.336, 20.312], [5.276, 6.059, 16.462], [0.717, 6.25, 19.293], [6.304, 7.116, 15.154], [4.978, 1.82, 14.16], [2.98, 5.428, 12.882], [8.0, 8.073, 20.79], [9.086, 1.121, 22.538], [4.633, 4.099, 18.026], [2.018, 2.956, 17.041], [5.674, 1.123, 21.79], [7.872, 2.871, 22.884], [2.73, 8.121, 22.721], [6.563, 6.375, 21.165], [2.42, 4.863, 19.047], [5.23, 8.956, 15.643], [1.401, 9.867, 22.763], [3.752, 8.111, 20.892], [6.564, 2.872, 21.165], [8.343, 4.744, 18.7], [7.87, 6.365, 22.88], [7.018, 6.274, 19.125], [2.241, 8.024, 13.007], [0.078, 4.531, 16.054], [-0.114, 1.142, 19.644], [9.087, 4.621, 22.525], [-0.015, 0.157, 15.712], [1.068, 2.74, 18.927], [2.726, 1.119, 22.711], [-0.351, 2.863, 21.822], [4.918, 7.615, 13.621], [6.564, 9.873, 21.168], [8.046, 4.65, 20.788], [9.397, 6.459, 18.299], [7.869, 9.867, 22.891], [-0.352, 6.368, 21.824], [-0.352, 9.867, 21.833], [5.673, 8.123, 21.792], [0.361, 4.616, 23.598], [3.61, 4.6, 20.881], [3.685, 1.129, 20.878], [0.71, 9.794, 19.47], [3.509, 6.059, 17.733], [0.693, 8.88, 16.444], [0.251, 8.028, 20.075], [9.086, 8.121, 22.534], [8.147, 8.056, 18.608], [2.728, 4.623, 22.71], [7.284, 9.927, 19.199], [7.359, 2.82, 19.125], [2.216, 9.871, 20.875], [1.914, 9.867, 17.897], [7.697, 4.284, 16.73], [3.612, 9.192, 13.973], [2.781, 1.616, 19.05], [0.36, 1.121, 23.607], [3.849, 9.61, 17.142], [4.002, 8.016, 18.369], [-0.206, 4.301, 19.257], [1.578, 7.078, 17.753], [1.4, 2.868, 22.758], [0.359, 8.115, 23.605], [9.779, 9.276, 18.014], [8.399, 1.124, 18.826], [2.165, 6.452, 20.916], [4.755, 0.786, 17.574], [2.027, 2.997, 20.883], [-0.196, 7.839, 15.053], [3.891, 2.399, 17.618], [4.767, 6.053, 12.725], [8.043, 0.562, 16.77], [5.845, 4.275, 16.627], [6.708, 4.188, 12.262], [2.553, 8.798, 15.649], [9.081, 6.771, 11.152], [9.004, 7.404, 12.705], [2.681, 5.327, 16.095], [6.684, 2.642, 13.17], [1.894, 3.473, 14.465], [6.986, 9.828, 15.771], [6.718, 0.579, 14.377], [4.97, 2.942, 15.738], [8.019, 1.564, 13.56], [2.53, 6.756, 10.711], [8.934, 2.281, 14.961], [8.986, 4.397, 15.181], [7.726, 8.603, 14.494]]}, "run_times": ["melt and quench of 2 cells with the learned potential PET-MAD, 64 runs (164 atoms): 2,758 to 4,999 s each on 4 vCPUs (AMD EPYC, Intel Xeon).", "r²SCAN relaxation, 128 runs (164 atoms): 114 to 558 s each on 16 vCPUs (AMD EPYC, Intel Xeon).", "HSE06 single point, 4 runs (164 atoms): 427 to 525 s each on 16 vCPUs (AMD EPYC)."]}